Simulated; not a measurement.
{"formula": "Zr2CuAl", "space_group": "Amm2", "property": "optical response and colour of a metal", "method": {"name": "r²SCAN", "program": "dft", "known_error": "In our tests on 21 metals, its reflectance near 633 nm missed the measured one by 4 percentage points in the median, but by 19 to 28 in copper, TiN and AuAl₂, and in an earlier test by 38 in VN."}, "notes": ["The spectrum is that of independent particles, without local fields or spin–orbit coupling. The free electrons' damping isn't calculated, but taken as 0.1 eV. The transitions between bands are smeared by 0.1 eV, and their lifetimes, which would smooth peaks and dips, are left out.", "A reflectance is a flat surface's at normal incidence, and the colour is that of its mirror reflection in daylight. They and ε are means over polarisations. The film is free-standing and has that mean ε, and the sunlight is AM1.5G. The sphere is far smaller than the wavelength, and a value for a range is a mean over photon energy. The dip is the lowest clear local minimum from 390 to 750 nm, and its place is only rough.", "r²SCAN puts the filled d bands of Cu too high, so any transitions from them begin too low, in a true metal by some tenths of an eV.", "The lowest plasmon is taken as the first energy at which ε₁ rises through zero with an ε₂ under 2, or under 5 if that zero is sharp. The strongest peak of energy loss can lie far higher. Over 8 eV ε₁ often grazes zero, so the plasmon can be many eV wide, and another zero could have counted. Its energy hasn't been tested against measurement."], "caution": "The crystal's structure or ground state is in some doubt; see the notes after the results.", "structure": {"cell": {"a": 4.134, "b": 3.378, "c": 10.707}, "sites": [["Zr", "2a", 0, 0, 0], ["Zr", "2b", 0.5, 0, 0.3207], ["Cu", "2a", 0, 0, 0.7298], ["Al", "2b", 0.5, 0, 0.5947]], "relaxed_in": "r²SCAN", "starting_structure": "a calculated one from the Alexandria database"}, "values": {"unscreened_plasma_energy_of_free_electrons_eV": 3.73, "least_unscreened_plasma_energy_over_polarisations_eV": 2.62, "polarisation_of_plasmon_and_onset": "along b", "lowest_plasmon_eV": 15.82, "interband_onset_eV": null, "reflectance_percent": {"450 nm": 40, "550 nm": 49, "633 nm": 48, "650 nm": 49}, "permittivity_at_633_nm": {"ε1": 0.35, "ε2": 15}, "dip_in_reflectance": {"wavelength_nm": 410, "reflectance_percent": 40}, "interband_ε2": {"0.5 eV": 55, "0.75 eV": 41, "1 eV": 33, "1.25 eV": 23, "1.5 eV": 19, "2 eV": 15, "3 eV": 11, "5 eV": 6.6}, "colour_CIELAB": {"L*": 75, "a*": -2, "b*": 8, "C*": 9}, "sunlight_absorbed_by_an_opaque_piece_percent": 45, "daylight_through_a_10_nm_film_percent": 32, "width_of_hyperbolic_range_eV": 0.0, "absorption_of_a_small_sphere_in_water_um2_per_um3": {"400 to 700 nm": 18, "700 to 1350 nm": 6.6}, "mean_interband_ε2_from_800_to_2500_nm": 32}, "ground_state": {"method": "r²SCAN", "program": "dft", "energy_above_hull_meV_per_atom": 83, "magnetic_order": "none"}, "notes_on_the_results": {"notes": ["The free electrons' plasma energy is 3.73 eV (3.5 along a, 4.7 along b and 2.6 along c). The plasmon is given for light polarised along b, where the crystal conducts best. That polarisation's ε₁ first rises through zero at 3.02 eV, but with an ε₂ of 10 that is too damped to count as a plasmon. The lowest zero that is sharp, or has little loss, is the plasmon at 15.82 eV.", "Up to 8 eV, the mean ε₂ of the transitions between bands has a local peak of 8.3 at 6.8 eV. For light polarised along b, the ε₂ of the transitions between bands is already over 1 at 0.3 eV, the lowest energy that is looked at, so no onset is given. A clear window, in which it stays under 1 just above the plasmon, is looked for only where the plasmon lies under 5 eV.", "At 633 nm, by axis, ε is 3.4 + 13i along a, −2.2 + 18i along b and −0.13 + 14i along c. Depending on the polarisation, it reflects 43% along a, 55% along b and 47% along c, a contrast of 12 points.", "The absorption of a small sphere of it in water has no strong, clear peak between 0.5 and 5 eV, but rises to 66 μm² per μm³ by 5 eV. The sphere's plasmon needs ε₁ near −3.5 and a small ε₂.", "From 1.70 eV to 3.02 eV, ε₁ is negative for one polarisation and positive for another, and that is the widest of several such stretches. But to count as hyperbolic it has to be larger in size than ε₂ in both, and no such range is 0.05 eV wide. Within that stretch it comes nearest at 2.49 eV, where ε is 3.1 + 11i along a, −2.9 + 11i along b and 0.61 + 11i along c.", "The remaining notes are on the crystal's structure and ground state.", "Another structure of this formula, one from Alexandria in space group P4/mmm, lies 19 meV per atom below the crystal."]}, "run_times": {"this_property": ["r²SCAN single point with independent-particle optics (4 atoms, 864 k-points, 432-point k-mesh for the optics, 58 bands, k·p interpolation between the k-points): 61 s on 4 vCPUs (Intel Xeon)."]}}